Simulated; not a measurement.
{"formula": "BaZnF4", "space_group": "Pnma", "property": "orbital make-up of the electronic states", "method": {"name": "r²SCAN, with Löwdin's projections of the states", "program": "our DFT code", "known_error": "In our tests on 61 crystals, our DFT code and VASP agreed within 0.05 eV on a centre and 1 point on a share nine times in ten, but another choice of orbitals often changes a share by 10 to 60% of itself, and typically moves a centre by 0.1 eV, or by 0.3 for an early metal's d and 0.7 for a metal's p."}, "notes": ["Our DFT code projects the states on free atoms' orbitals, made orthogonal by Löwdin's method, and our own script averages over energy, so counts and shares are approximate.", "A shell's centre is the mean energy of the middle 80% of its filled states, over all its element's atoms, and its marks are the means around their 10% and 90% points. Its count includes its share of the bonds, so a formally empty shell has one too.", "What a shell has below the lowest energy that is counted, as in the 2s bands of N, O and F, is left out, so its count can be short.", "In our tests against measurement (in arXiv:1505.05245 and arXiv:2007.11150), r²SCAN put the d states of Zn and Cd 1.6 to 3.2 eV too high.", "Energies are from the valence-band top, and states are counted down to −12 eV, or −17 for Ba 5p and Zn 3d. A shell may have gaps between its marks, so its centre is a mean and needn't be a level. Weight in a distant band can pull a mark far out, and the centre too.", "The shares of the highest filled and the lowest empty state are means over any states that are degenerate with them. Those within 0.3 eV can differ, since a flatter band nearby can outweigh that state.", "The empty d shell of Ba is projected on for the shares, and not for the counts.", "The d shell of Ba is wide enough to take in part of the neighbours' states, so its weight in the filled states can be too high.", "These states are calculated without spin–orbit coupling, which would split Ba 5p.", "The remaining notes are on the crystal's structure and ground state.", "The gap of a halide in r²SCAN is typically 25 to 35% too narrow, by our tests."], "caution": "Some of these results are doubtful; see the notes after them.", "values": {"filled_shells": {"Ba 5p": {"electrons_per_atom": 6.0, "centre_eV": -9.52, "lower_mark_eV": -9.7, "upper_mark_eV": -8.4}, "Zn 3d": {"electrons_per_atom": 10.0, "centre_eV": -3.09, "lower_mark_eV": -4.5, "upper_mark_eV": -0.9}, "F 2p": {"electrons_per_atom": 5.8, "centre_eV": -2.42, "lower_mark_eV": -4.4, "upper_mark_eV": -1.1}}, "shares_within_0.3_eV_of_the_valence_band_top_percent": {"F 2p": 60, "Zn 3d": 39, "the rest": 1}, "shares_within_0.3_eV_of_the_conduction_band_bottom_percent": {"F 2p": 6, "Ba 5d": 1, "the rest": 93}, "shares_of_the_highest_filled_state_percent": {"F 2p": 61, "Zn 3d": 38, "the rest": 1}, "shares_of_the_lowest_empty_state_percent": {"F 2p": 4, "Ba 5d": 1, "the rest": 95}}, "structure": {"cell": {"a": 5.762, "b": 4.24, "c": 14.495}, "sites": [["Ba", "4c", 0.2506, 0.25, 0.1029], ["Zn", "4c", 0.2178, 0.25, 0.8394], ["F", "4c", -0.0167, 0.25, 0.5732], ["F", "4c", 0.0071, 0.25, 0.9455], ["F", "4c", 0.2867, 0.25, 0.3306], ["F", "4c", 0.3947, 0.25, 0.7246]], "relaxed_in": "r²SCAN", "starting_structure": "a calculated one from the Alexandria database"}, "ground_state": {"method": "r²SCAN", "program": "our DFT code", "energy_above_hull_meV_per_atom": 8, "magnetic_order": "none"}, "notes_on_the_results": {"notes": ["The highest energy at which Ba 5p holds most of the states is −9.26 eV, and the next band begins 3.80 eV above that.", "The rest of the states lies in shells that aren't named, such as most elements' outer s, or in no orbital, as between the atoms. At the conduction-band bottom it is so large that the named shells are a poor description. Most metals' empty p shells aren't projected on, so their neighbours' counts and shares take in part of that weight.", "The remaining notes are on the crystal's structure and ground state.", "The crystal's relaxation moved far from the starting structure.", "Another structure of this formula, a measured one (COD 2104455) in space group Cmc2_1, lies 6 meV per atom below the crystal."]}, "run_times": {"this_property": ["Our DFT code, r²SCAN single point with density of states, 2 runs (24 atoms, 90 k-points, 520-point k-mesh for the density of states): 41 to 43 s each on 16 vCPUs (AMD EPYC).", "Of these, the runs added for the analysis of the shells (methods run: r²SCAN) used 11 vCPU-minutes.", "Of these, the runs added for the analysis of the band edges (methods run: r²SCAN) used 11 vCPU-minutes.", "A calculation may also rest on runs that weren't added for it."]}}